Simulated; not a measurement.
{"material": "amorphous SiO₂/largely crystalline HfO₂ with an oxide layer of 50% Pm and 50% Zr, at 3.6×10¹⁴ cations/cm²", "family": "thinner and thicker dipole layers between amorphous silica and largely crystalline hafnia", "design": {"dopant": "Pm", "codopant": "Zr", "share": 50, "cations": 4}, "added_cations_1e14_per_cm2": {"Pm": 1.81, "Zr": 1.81}, "method": "Learned potentials made this structure. NEP89 quenched the two films, and PET-MAD relaxed them, and then, with every mass set to 25 u, melted the middle of the stack at 5000 K, held it at 3200 K for 4.5 ps, cooled it to 1400 K in 9 ps and then to 100 K, and relaxed it. r²SCAN in our DFT code at 500 eV (PAW, Γ point, dipole correction) then relaxed it for up to 12 steps, towards 0.12 eV/Å. Atoms tagged 0 stayed where the potentials put them, and those tagged 2 moved as one body. The undoped stacks' and crystalline oxides' values were calculated beforehand in our DFT code, with the same PAW files. A threshold shift is the vacuum step of a blank, which is the same stack with a layer of HfO₂, less this stack's. The learned potential is poor for open 4f shells, so it melted La in place of Pm, and only the DFT relaxation tells the two apart. There Pm is trivalent, with its 4f electrons held in the core, so their levels are left out of the gap. The blank's layer has as many cations as this one. What HSE06 adds to the blank is taken from a blank with eight. No cell was tested for whether bonds still join the silica to the hafnia.", "check_against_measurements": "At this dose the method failed its check. With La, Al and Y, mean shifts from the blank were 0.165 V off, where predicting no shift gives 0.166, though the three came out in the measured order. From the stack with no layer, which wasn't the check's zero, they were 0.05 V off. The measured values were interpolated or scaled from other doses, and the other elements and quantities are unchecked at this one. No measured shift was compared for Pm. No measured shift was compared for Zr.", "limits": "There is no silicon channel, gate metal or fixed charge, and the layer was put at the interface by hand. The potentials have no explicit long-range electrostatics. PET-MAD's energies favour large dipoles more than r²SCAN's do, so it probably exaggerates differences between layers. The slab's free faces can set its gap. The melt's height is fixed by an assumed volume for each oxide, which the added thickness mostly repeats.", "note": "This is one small glass. Its step scatters from glass to glass by 0.6 to 1.2 V, depending on the layer, so only the mean of many is a prediction. A state's shares are as our DFT code divides it among the atoms, and another division would give other shares.", "caution": "Some of these results are doubtful; see the notes after them.", "zero_of_the_shifts": "The blank only adds HfO₂ to HfO₂, which should shift nothing, yet its vacuum step lies 0.21 ± 0.05 V from that of the stack with no layer, for an unknown cause. So the zero of these shifts is unsure by about that much, and those from the blank were mostly more negative than the measured ones.", "threshold_shift_of_all_cells_V": {"mean": -0.258, "standard_error": 0.069, "cells": 127, "mean_from_the_stack_with_no_layer": -0.045}, "r2SCAN": {"vacuum_step_hafnia_less_silica_eV": -2.121, "slab_gap_eV": 3.95, "highest_filled_state_shares": {"O": 0.94, "Si": 0.03, "Hf": 0.02, "Pm": 0.01, "Zr": 0.0}, "lowest_empty_state_shares": {"O": 0.4, "Si": 0.0, "Hf": 0.57, "Pm": 0.0, "Zr": 0.03}, "threshold_shift_V": 0.041, "largest_force_left_eV_per_angstrom": 0.117, "dopants": {"Pm": {"effective_coordination_number": 5.13, "oxygen_bond_angstrom": 2.352, "share_of_its_oxygens_on_Si": 0.6, "share_of_its_oxygens_on_Hf": 0.5}, "Zr": {"effective_coordination_number": 5.31, "oxygen_bond_angstrom": 2.08, "share_of_its_oxygens_on_Si": 0.33, "share_of_its_oxygens_on_Hf": 0.92}}, "Si_O_Si_bridges": 41, "oxygens_on_one_Si": 14, "O_O_bonds": 0}, "structure_from_the_learned_potentials": {"cell_angstrom": [10.5, 10.5, 28.0], "elements": "O O O O O Si O Si O O O O Si O Si O Si O Si O O O O Si O Si Si Si O Si O O O Si O Si Si O Si Si O O Si O O Si O Si O O O O O O O Si Si O O O O Si O O O O O O Si O O Si O Hf O O O O Hf Hf O O Hf O O Hf O O Hf O Hf O O O O O Hf O Hf O O O O O O O Hf O O O Hf Hf Hf O O Hf O Hf Hf O O O Hf Hf Hf O O O O O O Hf Hf Hf O O Hf O O O O O O Hf Pm O O O O Zr Pm Zr O O O", "tags": "00010111010101100110000000010110111000000010110111001100010111111011110112222121121122112121222212112222122121122112121222111122211211121111121211111111111", "positions_angstrom": [[1.98, 3.914, 8.046], [7.871, 2.614, 8.164], [5.545, 5.747, 6.668], [5.354, 8.41, 10.674], [4.013, 0.08, 6.088], [1.928, 2.244, 11.409], [5.377, 2.733, 10.899], [9.458, 5.812, 13.846], [9.98, 6.447, 5.286], [10.303, 3.041, 16.813], [4.756, 4.007, 8.436], [6.929, 3.082, 12.946], [0.583, 4.335, 8.776], [7.344, 9.722, 9.651], [3.89, 8.684, 11.403], [0.914, 9.46, 9.026], [7.845, 2.907, 6.549], [2.901, 2.976, 10.301], [2.041, 10.471, 9.607], [8.814, 4.104, 6.028], [8.344, 1.584, 5.714], [6.611, 7.559, 8.345], [1.002, 4.284, 5.633], [5.262, 9.753, 6.704], [1.362, 9.98, 6.512], [8.335, 0.04, 6.236], [10.143, 5.045, 6.127], [0.712, 8.053, 15.165], [5.351, 8.254, 6.081], [3.68, 5.931, 11.95], [3.532, 0.396, 15.792], [2.798, 0.661, 8.34], [7.895, 6.257, 13.691], [7.935, 0.14, 10.852], [2.324, 5.132, 12.384], [9.176, 7.733, 5.925], [5.084, 4.227, 6.866], [10.095, 8.07, 7.222], [2.203, 3.553, 6.458], [0.196, 9.522, 7.577], [6.27, 3.27, 6.298], [4.989, 9.603, 8.291], [5.954, 1.977, 12.288], [9.394, 0.018, 7.491], [8.664, 1.458, 10.329], [4.331, 3.64, 9.983], [2.123, 1.965, 6.153], [0.882, 4.842, 11.689], [9.105, 1.44, 14.156], [4.426, 5.102, 10.696], [6.756, 10.362, 6.575], [8.835, 9.25, 5.307], [3.167, 9.754, 10.466], [1.703, 4.757, 18.558], [10.26, 2.956, 8.949], [2.582, 0.539, 6.74], [6.294, 7.138, 6.798], [6.688, 0.609, 11.798], [7.734, 7.048, 6.117], [4.428, 3.873, 14.586], [8.214, 4.122, 10.324], [0.385, 3.8, 15.508], [0.692, 3.236, 11.801], [10.184, 5.682, 12.402], [1.29, 0.988, 10.615], [10.331, 5.324, 7.729], [5.13, 1.435, 13.599], [0.869, 5.196, 10.113], [8.724, 2.846, 9.514], [6.84, 3.164, 16.418], [3.7, 4.014, 6.05], [6.06, 8.82, 9.264], [5.083, 10.033, 18.422], [1.978, 7.241, 21.186], [5.476, 0.558, 22.714], [0.228, 0.871, 20.887], [5.475, 3.365, 22.651], [2.012, 7.434, 19.007], [8.979, 1.991, 21.181], [9.63, 10.245, 13.572], [8.232, 9.433, 14.666], [1.976, 0.558, 22.709], [3.928, 8.461, 18.629], [1.007, 5.222, 16.007], [5.479, 8.618, 22.66], [5.479, 7.242, 21.19], [1.514, 2.886, 14.856], [2.285, 10.001, 18.425], [3.729, 9.907, 22.285], [8.825, 7.313, 19.117], [0.23, 9.909, 22.283], [6.704, 6.03, 16.284], [3.727, 0.872, 20.893], [8.978, 5.806, 22.711], [5.473, 5.804, 22.713], [7.232, 8.65, 20.708], [7.433, 9.669, 18.575], [0.228, 6.124, 20.891], [3.644, 9.009, 14.893], [5.818, 4.557, 18.42], [1.976, 5.805, 22.707], [3.727, 6.125, 20.891], [1.974, 3.365, 22.646], [7.227, 6.126, 20.898], [2.174, 7.445, 14.888], [3.721, 3.395, 20.696], [0.225, 4.654, 22.276], [9.007, 2.288, 19.129], [0.227, 8.645, 20.705], [7.375, 8.267, 17.185], [10.279, 3.795, 18.604], [3.724, 4.655, 22.277], [5.476, 1.991, 21.184], [3.821, 5.398, 17.194], [9.966, 7.166, 14.629], [7.229, 9.908, 22.289], [5.238, 2.117, 19.066], [1.976, 1.99, 21.178], [3.585, 3.882, 18.656], [1.981, 8.616, 22.655], [8.976, 3.367, 22.65], [0.223, 3.396, 20.693], [3.369, 2.214, 14.553], [5.36, 4.488, 16.181], [0.516, 9.014, 18.628], [9.364, 10.007, 18.592], [7.226, 3.399, 20.698], [7.228, 0.876, 20.9], [8.979, 8.617, 22.663], [5.561, 8.652, 14.95], [0.764, 9.525, 14.522], [7.226, 4.656, 22.282], [7.127, 2.851, 18.409], [3.699, 0.983, 17.927], [7.212, 0.871, 17.595], [8.982, 0.559, 22.71], [7.242, 6.312, 18.301], [2.374, 2.169, 18.973], [3.938, 2.789, 16.926], [5.555, 7.311, 19.084], [8.514, 4.689, 18.358], [3.736, 8.649, 20.704], [9.652, 4.386, 14.578], [8.979, 7.244, 21.191], [6.804, 5.057, 11.848], [8.991, 9.822, 11.759], [0.557, 8.058, 16.815], [3.827, 9.177, 12.933], [3.569, 8.014, 16.776], [2.115, 6.374, 17.091], [7.126, 1.253, 15.128], [7.216, 7.746, 15.174], [4.904, 6.145, 12.936], [2.729, 1.808, 12.706], [3.084, 7.29, 11.298]]}, "structure_after_r2SCAN": {"cell_angstrom": [10.5, 10.5, 28.0], "elements": "O O O O O Si O Si O O O O Si O Si O Si O Si O O O O Si O Si Si Si O Si O O O Si O Si Si O Si Si O O Si O O Si O Si O O O O O O O Si Si O O O O Si O O O O O O Si O O Si O Hf O O O O Hf Hf O O Hf O O Hf O O Hf O Hf O O O O O Hf O Hf O O O O O O O Hf O O O Hf Hf Hf O O Hf O Hf Hf O O O Hf Hf Hf O O O O O O Hf Hf Hf O O Hf O O O O O O Hf Pm O O O O Zr Pm Zr O O O", "tags": "00010111010101100110000000010110111000000010110111001100010111111011110112222121121122112121222212112222122121122112121222111122211211121111121211111111111", "positions_angstrom": [[1.98, 3.914, 8.046], [7.871, 2.614, 8.164], [5.545, 5.747, 6.668], [5.482, 8.482, 10.654], [4.013, 0.08, 6.088], [2.061, 2.214, 11.427], [5.531, 2.557, 10.848], [9.654, 5.766, 13.72], [9.98, 6.447, 5.286], [10.561, 2.716, 16.549], [4.756, 4.007, 8.436], [7.209, 2.808, 12.848], [0.583, 4.335, 8.776], [7.442, 9.736, 9.496], [3.984, 8.619, 11.29], [0.914, 9.46, 9.026], [7.845, 2.907, 6.549], [3.044, 2.931, 10.321], [2.061, 10.446, 9.597], [8.814, 4.104, 6.028], [8.344, 1.584, 5.714], [6.611, 7.559, 8.345], [1.002, 4.284, 5.633], [5.262, 9.753, 6.704], [1.362, 9.98, 6.512], [8.335, 0.04, 6.236], [10.143, 5.045, 6.127], [0.927, 7.882, 15.018], [5.351, 8.254, 6.081], [3.922, 5.896, 11.913], [3.718, 0.302, 15.618], [2.798, 0.661, 8.34], [8.093, 6.145, 13.468], [8.087, 0.055, 10.729], [2.58, 5.079, 12.324], [9.176, 7.733, 5.925], [5.084, 4.227, 6.866], [10.095, 8.07, 7.222], [2.203, 3.553, 6.458], [0.196, 9.522, 7.577], [6.27, 3.27, 6.298], [4.989, 9.603, 8.291], [6.139, 1.77, 12.194], [9.394, 0.018, 7.491], [8.691, 1.473, 10.324], [4.488, 3.541, 9.983], [2.123, 1.965, 6.153], [1.122, 4.843, 11.649], [9.606, 1.353, 13.841], [4.722, 4.95, 10.782], [6.756, 10.362, 6.575], [8.835, 9.25, 5.307], [3.177, 9.659, 10.4], [2.183, 4.657, 18.434], [10.26, 2.956, 8.949], [2.582, 0.539, 6.74], [6.294, 7.138, 6.798], [6.857, 0.387, 11.758], [7.734, 7.048, 6.117], [4.876, 3.817, 14.268], [8.235, 4.137, 10.32], [0.587, 3.759, 15.421], [0.864, 3.252, 11.806], [10.512, 5.778, 12.368], [1.377, 0.958, 10.664], [10.331, 5.324, 7.729], [5.354, 1.288, 13.544], [0.983, 5.187, 10.084], [8.729, 2.856, 9.506], [7.239, 3.153, 16.09], [3.7, 4.014, 6.05], [6.121, 8.851, 9.216], [5.488, 9.934, 18.109], [2.396, 7.167, 20.886], [5.894, 0.484, 22.414], [0.646, 0.798, 20.588], [5.893, 3.291, 22.352], [2.403, 7.351, 18.745], [9.397, 1.917, 20.881], [9.981, 10.122, 13.287], [8.476, 9.468, 14.371], [2.394, 0.484, 22.409], [4.321, 8.366, 18.341], [0.775, 5.091, 16.41], [5.897, 8.544, 22.36], [5.897, 7.168, 20.89], [1.972, 3.256, 14.828], [2.699, 9.908, 18.204], [4.147, 9.833, 21.985], [9.27, 7.226, 18.817], [0.648, 9.835, 21.984], [7.048, 6.032, 16.02], [4.145, 0.799, 20.594], [9.396, 5.732, 22.411], [5.891, 5.731, 22.414], [7.65, 8.576, 20.409], [7.794, 9.68, 18.253], [0.646, 6.051, 20.592], [3.833, 8.916, 14.755], [6.17, 4.49, 18.095], [2.394, 5.731, 22.407], [4.145, 6.051, 20.591], [2.392, 3.291, 22.346], [7.645, 6.052, 20.598], [2.313, 7.105, 14.776], [4.139, 3.321, 20.396], [0.643, 4.58, 21.976], [9.402, 2.254, 18.845], [0.645, 8.571, 20.406], [7.784, 8.246, 16.901], [10.693, 3.754, 18.239], [4.142, 4.581, 21.978], [5.894, 1.917, 20.885], [4.092, 5.26, 16.832], [10.055, 7.087, 14.618], [7.647, 9.834, 21.99], [5.671, 2.038, 18.768], [2.394, 1.916, 20.878], [4.035, 3.79, 18.364], [2.399, 8.542, 22.355], [9.394, 3.293, 22.35], [0.641, 3.322, 20.393], [3.695, 2.228, 14.47], [5.748, 4.474, 15.886], [0.883, 9.002, 18.389], [9.728, 9.974, 18.373], [7.644, 3.325, 20.399], [7.646, 0.802, 20.6], [9.397, 8.543, 22.363], [5.773, 8.65, 14.794], [1.064, 9.308, 14.291], [7.644, 4.582, 21.983], [7.548, 2.804, 18.074], [4.089, 0.882, 17.653], [7.627, 0.832, 17.209], [9.4, 0.485, 22.411], [7.674, 6.278, 18.01], [2.807, 2.082, 18.681], [4.37, 2.679, 16.61], [5.951, 7.226, 18.783], [8.866, 4.604, 18.044], [4.154, 8.575, 20.404], [9.914, 4.339, 14.428], [9.397, 7.17, 20.891], [6.882, 4.825, 11.946], [9.218, 9.718, 11.516], [0.867, 8.0, 16.651], [3.88, 9.08, 12.821], [3.838, 7.859, 16.537], [2.381, 6.23, 16.943], [7.609, 1.319, 14.792], [7.462, 7.783, 14.902], [5.114, 6.223, 12.906], [2.857, 1.748, 12.723], [3.302, 7.168, 11.126]]}, "notes_on_the_results": {"known_limit": "Where our DFT code holds a lanthanide's 4f shell in the core, it uses pslibrary's PAW files with an added f projector. That projector was set by agreement with VASP, so a repeat in VASP isn't wholly independent. "}, "run_times": ["melt and quench of 2 cells with the learned potential PET-MAD, 64 runs (155 atoms): 2,363 to 4,359 s each on 4 vCPUs (AMD EPYC, Intel Xeon).", "r²SCAN relaxation in our DFT code, 127 runs (155 atoms): 109 to 729 s each on 16 vCPUs (AMD EPYC, Intel Xeon).", "HSE06 single point in our DFT code, 4 runs (155 atoms): 402 to 594 s each on 16 vCPUs (AMD EPYC)."]}